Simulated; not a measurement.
{"formula": "Ac3NiAl2O9", "space_group": "P-3m1", "property": "relaxed structure and formation energy", "method": {"name": "r²SCAN+U (U = 2.4 eV on Ni)", "program": "dft", "known_error": "On oxides and halides with a U in our tests, it missed measured formation enthalpies by 0.03 eV per atom and volumes by 1% on average."}, "notes": ["A learned potential took the relaxation's first steps, and DFT finished it. No distortion of lower symmetry was looked for, except any that an order of spins or orbitals brings, so the crystal may be unstable against one.", "The values with spin–orbit coupling rest on a further run, with no atom moved and the spins started along c. All the others leave it out.", "The hull is built from a list of measured and predicted phases of these elements, in the same method. Most of those were relaxed by a learned potential and then loosely by DFT, which in a few left the potential's cell as it was.", "The energies of the metals with a U, and of O₂, F₂ and Cl₂, each have a shift that is fitted to measured formation enthalpies.", "The states at the Fermi level are averaged over about 0.1 eV.", "A label such as Ac1 counts that element's sites, in the structure's order.", "The formation energy is relative to Ni's fitted energy, fcc Al, fcc Ac and O₂'s fitted energy.", "Our list of phases has no other structure of this formula, so none was compared.", "Actinium has no stable isotope, so this crystal is radioactive.", "r²SCAN+U can choose the wrong magnetic order, or give one to a crystal that really has none."], "caution": "Some of these results are doubtful; see the notes after them.", "structure": {"cell": {"a": 5.482, "c": 6.744}, "sites": [["Ni", "1a", 0, 0, 0], ["Al", "2d", "1/3", "2/3", 0.3417], ["Ac", "1b", 0, 0, 0.5], ["Ac", "2d", "1/3", "2/3", 0.8398], ["O", "3f", 0.5, 0, 0.5], ["O", "6i", 0.1706, 0.8294, 0.1707]], "relaxed_in": "r²SCAN+U (U = 2.4 eV on Ni)", "before_relaxation": {"source": "a calculated one from the Alexandria database", "space_group": "P-3m1", "cell": {"a": 5.518, "c": 6.793}, "sites": [["Ni", "1a", 0, 0, 0], ["Al", "2d", "1/3", "2/3", 0.3418], ["Ac", "1b", 0, 0, 0.5], ["Ac", "2d", "1/3", "2/3", 0.8402], ["O", "3f", 0.5, 0, 0.5], ["O", "6i", 0.1713, 0.8287, 0.172]]}}, "values": {"formation_energy_eV_per_atom": -3.255, "energy_above_hull_meV_per_atom": 30, "band_gap_eV": 0.0, "states_at_fermi_level_per_eV_per_atom": 0.12, "unenhanced_sommerfeld_coefficient_mJ_per_K2_per_mol_of_atoms": 0.28, "density_g_per_cm3": 8.87, "volume_Å3_per_atom": 11.7, "magnetic_order": "ferromagnetic", "kind_of_order_is_decided_in_this_method": false, "net_moment_μB_per_formula_unit": 1.0, "formation_energy_with_spin_orbit_eV_per_atom": -3.25, "band_gap_with_spin_orbit_eV": 0.0, "states_at_fermi_level_with_spin_orbit_per_eV_per_atom": 0.12, "dimensions_of_bonding": 3, "is_polar": false, "nearest_neighbours_Å": {"Al–O": 1.91, "Ni–O": 1.99, "Ac–O": 2.71}, "neighbours": {"Ni": "6 O at 1.99 Å [NiO₆ octahedron]", "Al": "6 O (3 at 1.91 and 3 at 1.93 Å) [AlO₆ octahedron]", "Ac1": "12 O (6 at 2.74 and 6 at 2.75 Å) [AcO₁₂ cuboctahedron]", "Ac2": "12 O (3 at 2.71, 6 at 2.74 and 3 at 2.78 Å) [AcO₁₂ cuboctahedron]", "O1": "2 Al at 1.91 Å (180° apart) and 4 Ac (2 at 2.74 and 2 at 2.78 Å)", "O2": "1 Al at 1.93 Å, 1 Ni at 1.99 Å (Al–O–Ni 179°) and 4 Ac (1 at 2.71, 2 at 2.74 and 1 at 2.75 Å)"}, "shortest_distances_of_other_pairs_Å": {"Al–Ac": 3.34, "Ni–Ac": 3.34, "Al–Al": 3.82, "Ac–Ac": 3.83, "Ni–Al": 3.92}, "lowest_mixture_of_other_formulas": [{"formula": "AcAlO3", "space_group": "Pm-3m", "share_of_atoms": 0.667, "formation_energy_eV_per_atom": -3.686, "structure_is_from": "the Materials Project"}, {"formula": "AcNiO3", "space_group": "Pm-3m", "share_of_atoms": 0.333, "formation_energy_eV_per_atom": -2.481, "structure_is_from": "the Materials Project"}], "energy_above_that_mixture_meV_per_atom": 30}, "notes_on_the_results": {"notes": ["Through its 6 O, Ni shares faces with 8 Ac, and corners with 6 Al. Through its 6 O, Al shares faces with 8 Ac, and corners with 3 Ni and 3 Al (Al–O–Al 180°). Through its 12 O, Ac1 shares faces with 2 Ni, 6 Al and 6 Ac, and corners with 12 Ac. Through its 12 O, Ac2 shares faces with 3 Ni, 5 Al and 6 Ac, and corners with 12 Ac.", "The magnetic order is undecided, since the lowest states are too close to rank with confidence.", "Occupations of the d shells' natural orbitals, out of 1 for each spin, with U = 2.4 eV on Ni: Ni, majority 1.00 × 3, 0.87 × 2 and minority 0.99 × 3, 0.22 × 2.", "The electrons with a U may settle in several states, and this is the lowest that a search found in this cell.", "Its Fermi level lies about 0.3 eV below a gap of about 2.5 eV, with 1 hole between them for every 15 atoms.", "The crystal comes out as a metal with its U, which suits insulators: a U favours moments, and an order of charges or orbitals that would open a gap can be missed."]}, "run_times": {"relaxation_and_ground_state": ["The learned potential PET-OMat, first guess at the structure, which DFT may not use (15 atoms): 9 s on 4 vCPUs (AMD EPYC).", "r²SCAN+U single point, 14 runs (15 atoms): from 18 s (36 k-points, spin-polarised, light settings) to 1.8 min (72 k-points, spin-polarised) on 4 vCPUs (Intel Xeon), summing to 13 min.", "r²SCAN+U single point, 7 runs (spin-polarised): from 20 s (15 atoms, 288 k-points, light settings) to 2.5 min (60 atoms, 72 k-points, light settings) on 16 vCPUs (Intel Xeon), summing to 6.5 min.", "r²SCAN+U search for the lowest filling of the orbitals, 2 runs (15 atoms, 18 k-points, spin-polarised, light settings): 17 to 32 s each on 4 vCPUs (Intel Xeon).", "r²SCAN+U relaxation (15 atoms, 288 k-points, spin-polarised, 6 steps): 2.0 min on 16 vCPUs (Intel Xeon).", "r²SCAN+U single point with band energies, 2 runs (15 atoms, 486 k-points, spin-polarised): 39 s (bands at 25 k-points) and 87 s (bands at 131 k-points) on 16 vCPUs (Intel Xeon).", "r²SCAN+U single point with density of states (15 atoms, 135 k-points, 1,080-point k-mesh for the density of states, spin-polarised): 30 s on 16 vCPUs (Intel Xeon).", "r²SCAN+U+SOC single point with density of states (15 atoms, 135 k-points, 1,080-point k-mesh for the density of states): 3.6 min on 16 vCPUs (Intel Xeon).", "Together these used 4.9 vCPU-hours."]}}